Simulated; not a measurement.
{"material": "monolayer arsenene on graphite", "family": "contacts to monolayer semiconductors", "design": {"channel": "arsenene", "contact": "graphite", "face": null}, "system": "monolayer arsenene on graphite", "channel": "arsenene", "contact": "graphite", "contact_structure": "Bernal", "contact_face": "(0001)", "method": "One unstrained sheet on a slab of the contact, relaxed in r²SCAN+rVV10 by our DFT code, with 0.1 eV of Gaussian smearing, from a structure that the learned potential PET-MAD had chosen and relaxed. The free sheet's HSE06 band edges, with spin–orbit shifts from r²SCAN in VASP, are placed by the electrostatic potential at the sheet's innermost atoms. The values are the cells' weighted mean.", "check_against_measurements": {"summary": "Against published spectra of 18 monolayers on clean conductors (such as those of Bruix et al.), hole barriers were 0.20 eV off (root mean square, and 0.64 at worst), and the change from one channel to another 0.13 eV off, while three monolayer transistors' electron barriers (Xing et al. and Liu et al.) were 0.16 to 0.63 eV under the calculated ones. The change from one contact to another is much less sure: in those spectra it was 0.23 eV off, no better than predicting no change (0.20), and in devices, mostly of thicker flakes that were calculated as one sheet, it was 0.34 eV off against 0.42, a gain that rests on one laboratory's series, with only 5 of 14 large calculated changes measured at half their size or more. One more measured contact gave no result, as its relaxation didn't settle. A later comparison, with one spectrum each of MoSSe, WSSe, PtTe₂, phosphorene, arsenene and PbI₂ (such as that of Sakano et al.), was worse: their hole barriers were 0.38 eV off (0.73 for phosphorene), and a change of channel 0.41 eV, against 0.73 for predicting none. Beyond those, only the dichalcogenides of Mo and W, PtSe₂, InSe and GaSe were compared. The other properties, the metallic compounds and most of the other contacts weren't.", "properties": {"electron barrier": {"bar": "missed, with an error of 0.23 eV in a change of contact in spectra, against 0.20 for predicting no change, though it met the bar in devices and, over all the spectra, for a change of channel", "least_change_taken_as_resolved": "0.45 eV"}, "hole barrier": {"bar": "missed, with an error of 0.23 eV in a change of contact in spectra, against 0.20 for predicting no change, though it met the bar in devices and, over all the spectra, for a change of channel", "least_change_taken_as_resolved": "0.45 eV"}}, "failed": {"a barrier's change between two contacts, against spectra": "an error in a change of 0.23 eV, against a bar of 0.40 and 0.20 for predicting no change, though it beat that against devices"}}, "limits": "This is an ideal, clean and static contact to an undoped sheet, unlike a metal that is evaporated straight onto one. The free sheet's edges are moved rigidly, which leaves out the contact's screening of the gap and the mixing of their states. Barriers read from transistors can be far lower. Only pure Fe, Co and Ni have spin, and no charge density wave is looked for, though a contact's free top layer can relax into one. The sheet can shift one thin slab's work function by up to about 0.3 eV.", "definitions": "The electron barrier is the sheet's conduction edge less the Fermi level, and the hole barrier the Fermi level less its valence edge. The spacing is between the two facing planes of atoms. The work of separation parts the two without letting either relax.", "free_sheet": {"structure": "buckled honeycomb", "lattice_A": [3.559, 3.559], "ionisation_energy_eV": 5.683, "electron_affinity_eV": 3.578}, "values": {"electron_barrier_eV": 1.03, "hole_barrier_eV": 1.075, "work_function_of_slab_underside_eV": 4.296, "vacuum_level_change_on_adding_sheet_eV": 0.325, "rigid_work_of_separation_J_per_m2": 0.27, "spacing_between_outer_planes_A": 3.558}, "cells": [{"contact_thickness": "3 layers", "contact_strains": [-0.0022, -0.0022], "area_A2": 98.75, "weight": 1, "values": {"electron_barrier_eV": 1.03, "hole_barrier_eV": 1.075, "work_function_of_slab_underside_eV": 4.296, "vacuum_level_change_on_adding_sheet_eV": 0.325, "rigid_work_of_separation_J_per_m2": 0.27, "spacing_between_outer_planes_A": 3.558}, "largest_force_eV_per_A": 0.018, "structure_from_learned_potential": {"cell_A": [[10.678, 0.0, 0.0], [-5.339, 9.248, 0.0], [0.0, 0.0, 26.151]], "symbols": ["As", "As", "As", "As", "As", "As", "As", "As", "As", "As", "As", "As", "As", "As", "As", "As", "As", "As", "C", "C", "C", "C", "C", "C", "C", "C", "C", "C", "C", "C", "C", "C", "C", "C", "C", "C", "C", "C", "C", "C", "C", "C", "C", "C", "C", "C", "C", "C", "C", "C", "C", "C", "C", "C", "C", "C", "C", "C", "C", "C", "C", "C", "C", "C", "C", "C", "C", "C", "C", "C", "C", "C", "C", "C", "C", "C", "C", "C", "C", "C", "C", "C", "C", "C", "C", "C", "C", "C", "C", "C", "C", "C", "C", "C", "C", "C", "C", "C", "C", "C", "C", "C", "C", "C", "C", "C", "C", "C", "C", "C", "C", "C", "C", "C", "C", "C", "C", "C", "C", "C", "C", "C", "C", "C", "C", "C", "C", "C", "C", "C", "C", "C"], "positions_A": [[5.132, 3.921, 17.75], [6.912, 4.94, 19.138], [3.366, 6.996, 17.762], [5.138, 8.032, 19.145], [1.59, 10.082, 17.738], [3.363, 11.113, 19.124], [8.699, 3.93, 17.754], [10.473, 4.947, 19.151], [6.918, 7.003, 17.77], [8.703, 8.025, 19.147], [5.149, 10.084, 17.756], [6.924, 11.105, 19.146], [12.256, 3.919, 17.774], [14.041, 4.943, 19.147], [10.48, 6.997, 17.762], [12.263, 8.033, 19.132], [8.696, 10.074, 17.757], [10.487, 11.106, 19.121], [-3.061, 8.29, 14.208], [-2.78, 5.855, 14.205], [-0.814, 7.316, 14.206], [1.154, 8.776, 14.213], [-0.532, 4.882, 14.211], [1.435, 6.342, 14.218], [3.402, 7.804, 14.209], [-0.251, 2.449, 14.201], [1.716, 3.909, 14.206], [3.683, 5.369, 14.221], [5.649, 6.829, 14.211], [0.03, 0.015, 14.203], [1.996, 1.475, 14.21], [3.964, 2.935, 14.211], [5.931, 4.396, 14.206], [4.245, 0.501, 14.203], [6.211, 1.962, 14.206], [8.178, 3.422, 14.198], [8.46, 0.989, 14.206], [1.435, 0.177, 14.21], [-3.623, 6.991, 14.201], [-1.656, 8.451, 14.207], [5.649, 0.664, 14.208], [-1.376, 6.017, 14.21], [0.592, 7.478, 14.211], [2.559, 8.938, 14.212], [-1.094, 3.584, 14.2], [0.872, 5.045, 14.214], [2.84, 6.504, 14.214], [4.807, 7.965, 14.211], [9.864, 1.151, 14.197], [1.153, 2.61, 14.205], [3.121, 4.071, 14.216], [5.088, 5.532, 14.217], [3.401, 1.638, 14.204], [5.369, 3.097, 14.204], [7.336, 4.558, 14.204], [7.616, 2.124, 14.205], [-3.091, 8.274, 10.676], [-2.81, 5.841, 10.676], [-0.843, 7.301, 10.676], [1.124, 8.761, 10.676], [-0.562, 4.867, 10.676], [1.405, 6.327, 10.676], [3.372, 7.788, 10.676], [-0.281, 2.434, 10.676], [1.686, 3.894, 10.676], [3.653, 5.354, 10.676], [5.62, 6.814, 10.676], [0.0, 0.0, 10.676], [1.967, 1.46, 10.676], [3.934, 2.92, 10.676], [5.901, 4.38, 10.676], [4.215, 0.487, 10.676], [6.182, 1.947, 10.676], [8.149, 3.407, 10.676], [8.43, 0.973, 10.676], [2.81, 0.324, 10.676], [-2.248, 7.138, 10.676], [-0.281, 8.599, 10.676], [7.025, 0.811, 10.676], [0.0, 6.165, 10.676], [1.967, 7.625, 10.676], [3.934, 9.085, 10.676], [0.281, 3.732, 10.676], [2.248, 5.192, 10.676], [4.215, 6.652, 10.676], [-4.496, 8.112, 10.676], [0.562, 1.298, 10.676], [2.529, 2.758, 10.676], [4.496, 4.218, 10.676], [6.463, 5.678, 10.676], [4.777, 1.785, 10.676], [6.744, 3.245, 10.676], [-1.967, 4.705, 10.676], [8.992, 2.271, 10.676], [-3.091, 8.274, 7.0], [-2.81, 5.841, 7.0], [-0.843, 7.301, 7.0], [1.124, 8.761, 7.0], [-0.562, 4.867, 7.0], [1.405, 6.327, 7.0], [3.372, 7.788, 7.0], [-0.281, 2.434, 7.0], [1.686, 3.894, 7.0], [3.653, 5.354, 7.0], [5.62, 6.814, 7.0], [0.0, 0.0, 7.0], [1.967, 1.46, 7.0], [3.934, 2.92, 7.0], [5.901, 4.38, 7.0], [4.215, 0.487, 7.0], [6.182, 1.947, 7.0], [8.149, 3.407, 7.0], [8.43, 0.973, 7.0], [1.405, 0.162, 7.0], [-3.653, 6.976, 7.0], [-1.686, 8.436, 7.0], [5.62, 0.649, 7.0], [-1.405, 6.003, 7.0], [0.562, 7.463, 7.0], [2.529, 8.923, 7.0], [-1.124, 3.569, 7.0], [0.843, 5.029, 7.0], [2.81, 6.49, 7.0], [4.777, 7.95, 7.0], [9.835, 1.136, 7.0], [1.124, 2.596, 7.0], [3.091, 4.056, 7.0], [5.058, 5.516, 7.0], [3.372, 1.622, 7.0], [5.339, 3.082, 7.0], [7.306, 4.543, 7.0], [7.587, 2.109, 7.0]]}, "structure_after_dft": {"cell_A": [[10.678, 0.0, 0.0], [-5.339, 9.248, 0.0], [0.0, 0.0, 26.151]], "symbols": ["As", "As", "As", "As", "As", "As", "As", "As", "As", "As", "As", "As", "As", "As", "As", "As", "As", "As", "C", "C", "C", "C", "C", "C", "C", "C", "C", "C", "C", "C", "C", "C", "C", "C", "C", "C", "C", "C", "C", "C", "C", "C", "C", "C", "C", "C", "C", "C", "C", "C", "C", "C", "C", "C", "C", "C", "C", "C", "C", "C", "C", "C", "C", "C", "C", "C", "C", "C", "C", "C", "C", "C", "C", "C", "C", "C", "C", "C", "C", "C", "C", "C", "C", "C", "C", "C", "C", "C", "C", "C", "C", "C", "C", "C", "C", "C", "C", "C", "C", "C", "C", "C", "C", "C", "C", "C", "C", "C", "C", "C", "C", "C", "C", "C", "C", "C", "C", "C", "C", "C", "C", "C", "C", "C", "C", "C", "C", "C", "C", "C", "C", "C"], "positions_A": [[5.132, 3.92, 17.561], [6.913, 4.938, 18.94], [3.365, 6.995, 17.569], [5.138, 8.029, 18.946], [1.582, 10.08, 17.547], [3.354, 11.109, 18.929], [8.698, 3.922, 17.565], [10.475, 4.943, 18.947], [6.916, 6.997, 17.574], [8.701, 8.024, 18.94], [5.142, 10.081, 17.568], [6.92, 11.105, 18.945], [12.256, 3.915, 17.576], [14.038, 4.943, 18.945], [10.478, 6.992, 17.566], [12.259, 8.03, 18.93], [8.69, 10.074, 17.56], [10.478, 11.104, 18.921], [-3.061, 8.29, 14.009], [-2.78, 5.857, 14.007], [-0.813, 7.317, 14.005], [1.154, 8.776, 14.009], [-0.532, 4.883, 14.01], [1.435, 6.343, 14.005], [3.402, 7.803, 14.005], [-0.251, 2.449, 14.006], [1.716, 3.91, 14.004], [3.683, 5.37, 14.01], [5.65, 6.83, 14.006], [0.03, 0.016, 14.006], [1.997, 1.476, 14.012], [3.964, 2.936, 14.007], [5.931, 4.396, 14.006], [4.245, 0.503, 14.008], [6.212, 1.963, 14.008], [8.179, 3.423, 14.005], [8.46, 0.989, 14.009], [1.435, 0.178, 14.012], [-3.623, 6.992, 14.003], [-1.656, 8.452, 14.009], [5.65, 0.665, 14.009], [-1.375, 6.019, 14.01], [0.592, 7.479, 14.004], [2.559, 8.939, 14.01], [-1.094, 3.585, 14.006], [0.873, 5.045, 14.007], [2.84, 6.506, 14.004], [4.807, 7.966, 14.007], [9.865, 1.151, 14.005], [1.154, 2.612, 14.008], [3.121, 4.072, 14.008], [5.088, 5.532, 14.01], [3.402, 1.638, 14.008], [5.369, 3.098, 14.005], [7.336, 4.558, 14.008], [7.617, 2.125, 14.009], [-3.091, 8.274, 10.661], [-2.81, 5.841, 10.661], [-0.843, 7.301, 10.661], [1.124, 8.761, 10.661], [-0.562, 4.867, 10.661], [1.405, 6.327, 10.661], [3.372, 7.788, 10.661], [-0.281, 2.434, 10.661], [1.686, 3.894, 10.661], [3.653, 5.354, 10.661], [5.62, 6.814, 10.661], [0.0, 0.0, 10.661], [1.967, 1.46, 10.661], [3.934, 2.92, 10.661], [5.901, 4.38, 10.661], [4.215, 0.487, 10.661], [6.182, 1.947, 10.661], [8.149, 3.407, 10.661], [8.43, 0.973, 10.661], [2.81, 0.324, 10.661], [-2.248, 7.138, 10.661], [-0.281, 8.599, 10.661], [7.025, 0.811, 10.661], [0.0, 6.165, 10.661], [1.967, 7.625, 10.661], [3.934, 9.085, 10.661], [0.281, 3.732, 10.661], [2.248, 5.192, 10.661], [4.215, 6.652, 10.661], [-4.496, 8.112, 10.661], [0.562, 1.298, 10.661], [2.529, 2.758, 10.661], [4.496, 4.218, 10.661], [6.463, 5.678, 10.661], [4.777, 1.785, 10.661], [6.744, 3.245, 10.661], [-1.967, 4.705, 10.661], [8.992, 2.271, 10.661], [-3.091, 8.274, 7.303], [-2.81, 5.841, 7.303], [-0.843, 7.301, 7.303], [1.124, 8.761, 7.303], [-0.562, 4.867, 7.303], [1.405, 6.327, 7.303], [3.372, 7.788, 7.303], [-0.281, 2.434, 7.303], [1.686, 3.894, 7.303], [3.653, 5.354, 7.303], [5.62, 6.814, 7.303], [0.0, 0.0, 7.303], [1.967, 1.46, 7.303], [3.934, 2.92, 7.303], [5.901, 4.38, 7.303], [4.215, 0.487, 7.303], [6.182, 1.947, 7.303], [8.149, 3.407, 7.303], [8.43, 0.973, 7.303], [1.405, 0.162, 7.303], [-3.653, 6.976, 7.303], [-1.686, 8.436, 7.303], [5.62, 0.649, 7.303], [-1.405, 6.003, 7.303], [0.562, 7.463, 7.303], [2.529, 8.923, 7.303], [-1.124, 3.569, 7.303], [0.843, 5.029, 7.303], [2.81, 6.49, 7.303], [4.777, 7.95, 7.303], [9.835, 1.136, 7.303], [1.124, 2.596, 7.303], [3.091, 4.056, 7.303], [5.058, 5.516, 7.303], [3.372, 1.622, 7.303], [5.339, 3.082, 7.303], [7.306, 4.543, 7.303], [7.587, 2.109, 7.303]]}}], "run_times": ["starting structure from the learned potential PET-MAD (132 atoms): 59 s on 16 vCPUs (Intel Xeon).", "r²SCAN+rVV10 relaxation in our DFT code (132 atoms): 251 s on 60 vCPUs (AMD EPYC).", "r²SCAN+rVV10 single point in our DFT code (132 atoms): 90 s on 60 vCPUs (AMD EPYC).", "r²SCAN+rVV10 single points on the whole and its two parts in our DFT code (132 atoms): 59 s on 60 vCPUs (AMD EPYC)."]}